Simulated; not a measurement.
{"material": "ZnO with Li on 4.17% of the cation sites and Sc on 4.17% of the cation sites, stress-free", "wanted": "its permittivity, stiffness and piezoelectric constants", "series": ["ZnO with 2 Li on cation sites and 2 X on cation sites, in a cell of 48 formula units, stress-free: the element X changes", "ZnO with n Li on cation sites and n Sc on cation sites, in a cell of 48 formula units, stress-free: the number n changes"], "method": "Plane-wave PAW DFT in our DFT code, at 0 K, in a neutral periodic cell of 48 formula units, Zn44Li2Sc2O48, with a smooth cutoff centred at 570 eV (510 in HSE06). Structures were searched with the learned potential PET-MAD, and relaxed on the forces of r²SCAN+rVV10. The cations are in one fixed quasi-random arrangement. The cell's a and c are relaxed, and it keeps its hexagonal shape. Values in r²SCAN, PBEsol, LDA and HSE06 are each relaxed again in that functional, on its own lattice. Gaps are between the last filled and the first empty level on four k-points that include Γ, after a search for lower electronic states. Optical permittivities and Born charges are by perturbation theory, on k-points that our DFT code refines. The ions' harmonic response, the stiffness and the Berry phases are by finite differences on a shifted 2×2×2 k-mesh, and in HSE06 on those four points.", "definitions": "Permittivities are relative and at fixed strain, stiffnesses are at fixed field, and piezoelectric constants are the proper ones. All are those of one domain, with no part from moving walls, hopping defects or a change of phase. Axis 3 is c, from a cation to the anion that it bonds along c, and the tensors are averaged about it. d33f = e33/C33 and e31f = e31 − e33·C13/C33 are a clamped film's, kt² = e33²/(e33² + ε₀·ε33·C33), and the sound speed is the longitudinal one at open circuit. The effective polar frequency is that at which one vibration with all the Born charges' strength would give the ions' part of the permittivity. The shifts are means along axis 3, for a field or a strain along it, and linearity is tested only there. Coordinations are Hoppe's effective ones.", "known_errors": ["Mean errors of r²SCAN+rVV10 against measurements at room temperature, with marks that were set beforehand: undoped wurtzites' stiffness, 5% on 15 values (mark 10%); undoped wurtzites' piezoelectric constants, 17% on 6 values (mark 20%); undoped wurtzites' static permittivity, 8% on 5 values (mark 15%); d33 in wurtzite alloys other than AlScN, 57% on 4 values (mark 30%), which misses; their gain in d33, 37% on 6 changes with doping (mark 50%); wurtzites' optical permittivity, 12% on 11 values (mark 10%) and 37% on 5 changes with doping (mark 50%), which misses.", "For ZnO and its alloys alone, the sizes were off by these amounts: static permittivity +12 to +18% (2 values); constants e +9 to +43% (3 values); constants d +71 to +122% (2 values); stiffness −19 to +14% (5 values); optical permittivity +13 to +20% (7 values).", "Most alloys' measured values are films' or resonators', and laboratories differ by up to about half, so that error may not all be the method's. Strained films, GaN's piezoelectric constants and hosts other than AlN, GaN and ZnO weren't checked against measurements.", "Against denser k-meshes, in three alloys, the semilocal permittivities, stiffnesses and e33 moved by 0.2% at most, and the shears' e by under 2%.", "In 8 polar cells VASP, along our DFT code's patterns of shifts, differed on average by 12.6% in the ions' part of ε33, 1.2% in e33 and 0.3% in C33.", "In 12 nitride alloys, the standard deviation between two or three quasi-random arrangements was 0 to 8% in e33, 1 to 12% in d33f and 0 to 5% in ε33."], "phases": {"wurtzite": {"static_permittivity_33": {"r²SCAN+rVV10": 9.65, "r²SCAN": 9.78, "PBEsol": 10.71, "LDA": 10.04, "HSE06": 9.31}, "static_permittivity_11": {"r²SCAN+rVV10": 8.59, "r²SCAN": 8.69, "PBEsol": 9.62, "LDA": 9.06, "HSE06": 8.16}, "optical_permittivity_33": {"r²SCAN+rVV10": 4.27, "r²SCAN": 4.23, "PBEsol": 4.94, "LDA": 4.8, "HSE06": 3.71}, "optical_permittivity_11": {"r²SCAN+rVV10": 4.2, "r²SCAN": 4.16, "PBEsol": 4.86, "LDA": 4.72, "HSE06": 3.65}, "e33_C_per_m2": {"r²SCAN+rVV10": 1.41, "r²SCAN": 1.33, "PBEsol": 1.3, "LDA": 1.37, "HSE06": 1.23}, "e31_C_per_m2": {"r²SCAN+rVV10": -0.66, "r²SCAN": -0.63, "PBEsol": -0.63, "LDA": -0.67, "HSE06": -0.56}, "e15_C_per_m2": {"r²SCAN+rVV10": -0.5, "r²SCAN": -0.47, "PBEsol": -0.47, "LDA": -0.51, "HSE06": -0.41}, "d33_pm_per_V": {"r²SCAN+rVV10": 15.2, "r²SCAN": 13.7, "PBEsol": 13.6, "LDA": 13.7, "HSE06": 11.6}, "d31_pm_per_V": {"r²SCAN+rVV10": -7.3, "r²SCAN": -6.5, "PBEsol": -6.6, "LDA": -6.7, "HSE06": -5.4}, "d15_pm_per_V": {"r²SCAN+rVV10": -14.0, "r²SCAN": -12.6, "PBEsol": -13.3, "LDA": -13.8, "HSE06": -9.9}, "d33f_pm_per_V": {"r²SCAN+rVV10": 7.08, "r²SCAN": 6.71, "PBEsol": 6.61, "LDA": 6.4, "HSE06": 6.2}, "e31f_C_per_m2": {"r²SCAN+rVV10": -1.46, "r²SCAN": -1.34, "PBEsol": -1.31, "LDA": -1.42, "HSE06": -1.17}, "thickness_coupling_kt2_percent": {"r²SCAN+rVV10": 10.5, "r²SCAN": 9.4, "PBEsol": 8.3, "LDA": 9.0, "HSE06": 8.5}, "C33_GPa": {"r²SCAN+rVV10": 199, "r²SCAN": 199, "PBEsol": 196, "LDA": 215, "HSE06": 198}, "C11_GPa": {"r²SCAN+rVV10": 200, "r²SCAN": 199, "PBEsol": 192, "LDA": 209, "HSE06": 202}, "C12_GPa": {"r²SCAN+rVV10": 126, "r²SCAN": 121, "PBEsol": 117, "LDA": 130, "HSE06": 114}, "C13_GPa": {"r²SCAN+rVV10": 112, "r²SCAN": 107, "PBEsol": 104, "LDA": 117, "HSE06": 99}, "C44_GPa": {"r²SCAN+rVV10": 36, "r²SCAN": 38, "PBEsol": 35, "LDA": 37, "HSE06": 42}, "sound_speed_along_c_km_per_s": {"r²SCAN+rVV10": 6.34, "r²SCAN": 6.33, "PBEsol": 6.23, "LDA": 6.43, "HSE06": 6.32}, "gap_eV": {"r²SCAN+rVV10": 1.37, "r²SCAN": 1.42, "PBEsol": 0.9, "LDA": 0.98, "HSE06": 2.66}, "lattice_constants_A": {"r²SCAN+rVV10": [3.234, 5.18], "r²SCAN": [3.244, 5.198], "PBEsol": [3.237, 5.2], "LDA": [3.195, 5.139], "HSE06": [3.257, 5.209]}, "what_explains_them_in_r²SCAN+rVV10": {"c_over_a": 1.602, "mean_u": 0.3814, "least_and_most_buckling_of_a_column_A": [0.58, 0.63], "volume_per_cation_site_A3": 23.46, "density_g_per_cm3": 5.527, "by_element": {"Zn": {"coordination": 4.0, "bond_A": 1.966, "bader_charge_e": 1.29, "born_charge_11_33_e": [2.07, 2.12], "shift_against_O_pm_per_MV_per_cm": 0.33, "shift_against_O_pm_per_percent_of_strain": 1.38}, "Li": {"coordination": 4.0, "bond_A": 1.969, "bader_charge_e": 0.89, "born_charge_11_33_e": [1.04, 1.08], "shift_against_O_pm_per_MV_per_cm": 0.24, "shift_against_O_pm_per_percent_of_strain": 1.03}, "Sc": {"coordination": 4.0, "bond_A": 1.987, "bader_charge_e": 2.02, "born_charge_11_33_e": [3.16, 3.36], "shift_against_O_pm_per_MV_per_cm": 0.42, "shift_against_O_pm_per_percent_of_strain": 2.41}, "O": {"coordination": 4.0, "bond_A": 1.968, "bader_charge_e": -1.3, "born_charge_11_33_e": [-2.07, -2.13]}}, "effective_polar_frequency_11_33_per_cm": [407, 377], "ions'_part_of_the_permittivity_33": {"linear": 5.38, "between fields of ±1 MV/cm": 5.38}, "with_the_ions_clamped": {"e33_C_per_m2": -0.67, "C33_GPa": 302}, "ions'_part_of_e33_C_per_m2": {"linear": 2.08, "between strains of ±0.5%": 2.08}}}}, "changes": {"from": "ZnO, stress-free", "the wurtzite phase's static permittivity along c": {"r²SCAN+rVV10": 0.13, "r²SCAN": 0.13, "PBEsol": -0.15, "LDA": -0.07, "HSE06": 0.27, "methods_agree_on_the_sign": "no"}, "the wurtzite phase's e33, in C/m²": {"r²SCAN+rVV10": 0.08, "r²SCAN": 0.07, "PBEsol": 0.05, "LDA": 0.05, "HSE06": 0.07, "methods_agree_on_the_sign": "yes"}, "the wurtzite phase's d33 with its plane clamped, in pm/V": {"r²SCAN+rVV10": 1.13, "r²SCAN": 1.0, "PBEsol": 0.86, "LDA": 0.89, "HSE06": 0.9, "methods_agree_on_the_sign": "yes"}, "the wurtzite phase's thickness coupling kt², in %": {"r²SCAN+rVV10": 1.9, "r²SCAN": 1.6, "PBEsol": 1.4, "LDA": 1.5, "HSE06": 1.4, "methods_agree_on_the_sign": "yes"}, "the wurtzite phase's C33, in GPa": {"r²SCAN+rVV10": -24, "r²SCAN": -22, "PBEsol": -21, "LDA": -24, "HSE06": -21, "methods_agree_on_the_sign": "yes"}}, "r²SCAN+rVV10_structure_of_the_wurtzite_phase": {"cell_A": [[9.702, 0.0, 0.0], [0.0, 11.203, 0.0], [0.0, 0.0, 10.36]], "fractional_positions": {"Zn": "0.0018 0.0006 0.9980; 0.1680 0.2488 0.9979; 0.0008 0.1660 0.2491; 0.1638 0.4140 0.2466; 0.0031 0.9991 0.4997; 0.1677 0.2420 0.5002; 0.0005 0.1664 0.7488; 0.1681 0.4153 0.7541; 0.9997 0.5002 0.0006; 0.1658 0.7523 0.9989; 0.0048 0.6672 0.2535; 0.1685 0.9201 0.2540; 0.9963 0.4990 0.5037; 0.1658 0.7572 0.5021; 0.0006 0.6661 0.7502; 0.1704 0.9193 0.7453; 0.3325 0.0013 0.9950; 0.4987 0.2503 0.9934; 0.3332 0.1648 0.2523; 0.5006 0.4090 0.2450; 0.5000 0.2431 0.5039; 0.3369 0.1664 0.7436; 0.3355 0.4983 0.0021; 0.4969 0.7535 0.9952; 0.3289 0.6697 0.2480; 0.4957 0.9235 0.2544; 0.4992 0.7581 0.5059; 0.3334 0.6655 0.7537; 0.4968 0.9211 0.7454; 0.6658 0.0006 0.9983; 0.8333 0.2484 0.9981; 0.6662 0.1647 0.2482; 0.8355 0.4120 0.2505; 0.6641 0.0001 0.5000; 0.8329 0.2485 0.5010; 0.6630 0.1698 0.7480; 0.8306 0.4162 0.7507; 0.6642 0.4951 0.9921; 0.8369 0.7527 0.9965; 0.8358 0.9218 0.2519; 0.6690 0.4965 0.5108; 0.8347 0.7514 0.5055; 0.6657 0.6643 0.7555; 0.8328 0.9186 0.7497", "Li": "0.3335 0.0018 0.5001; 0.5011 0.4150 0.7553", "Sc": "0.3346 0.4973 0.5000; 0.6664 0.6669 0.2473", "O": "0.0010 0.0001 0.1885; 0.1666 0.2495 0.1888; 0.9983 0.1662 0.4390; 0.1635 0.4152 0.4400; 0.9994 0.9998 0.6901; 0.1659 0.2513 0.6899; 0.0005 0.1670 0.9395; 0.1668 0.4177 0.9440; 0.9985 0.5014 0.1923; 0.1656 0.7522 0.1900; 0.0002 0.6659 0.4434; 0.1670 0.9177 0.4401; 0.0006 0.4990 0.6928; 0.1673 0.7489 0.6918; 0.0004 0.6664 0.9414; 0.1661 0.9163 0.9377; 0.3323 0.0004 0.1852; 0.5001 0.2461 0.1864; 0.3342 0.1691 0.4385; 0.5047 0.4157 0.4374; 0.3331 0.0010 0.6882; 0.5004 0.2534 0.6901; 0.3323 0.1669 0.9367; 0.4978 0.4167 0.9437; 0.3338 0.5006 0.1979; 0.4976 0.7520 0.1902; 0.3344 0.6676 0.4411; 0.5010 0.9168 0.4400; 0.3312 0.5010 0.6885; 0.5004 0.7493 0.6944; 0.3321 0.6659 0.9440; 0.5002 0.9176 0.9382; 0.6667 0.9975 0.1892; 0.8334 0.2484 0.1892; 0.6682 0.1664 0.4379; 0.8323 0.4166 0.4402; 0.6675 0.0011 0.6904; 0.8340 0.2501 0.6905; 0.6672 0.1663 0.9394; 0.8348 0.4161 0.9422; 0.6676 0.4980 0.1900; 0.8362 0.7512 0.1916; 0.6656 0.6653 0.4400; 0.8331 0.9155 0.4412; 0.6662 0.5011 0.6957; 0.8321 0.7496 0.6943; 0.6671 0.6673 0.9501; 0.8337 0.9177 0.9408"}}, "run_times": ["one phase's search with PET-MAD, and its r²SCAN+rVV10 relaxations in our DFT code, 2 runs (96 atoms): 173 to 333 s each on 8 vCPUs (Intel Xeon).", "r²SCAN+rVV10 relaxations and responses to fields and strains, for 1 phase, in our DFT code (96 atoms): 6,083 s on 16 vCPUs (Intel Xeon).", "the phases relaxed again in r²SCAN, in our DFT code, with steps from PET-MAD (96 atoms): 49 s on 8 vCPUs (Intel Xeon).", "r²SCAN relaxations and responses to fields and strains, for 1 phase, in our DFT code (96 atoms): 6,260 s on 16 vCPUs (Intel Xeon).", "the phases relaxed again in PBEsol, in our DFT code, with steps from PET-MAD (96 atoms): 33 s on 8 vCPUs (Intel Xeon).", "PBEsol relaxations and responses to fields and strains, for 1 phase, in our DFT code (96 atoms): 2,937 s on 16 vCPUs (Intel Xeon).", "the phases relaxed again in LDA, in our DFT code, with steps from PET-MAD (96 atoms): 51 s on 8 vCPUs (Intel Xeon).", "LDA relaxations and responses to fields and strains, for 1 phase, in our DFT code (96 atoms): 1,512 s on 16 vCPUs (AMD EPYC).", "HSE06 relaxations and responses to fields and strains, for 1 phase, in our DFT code (96 atoms): 9,181 s on 16 vCPUs (AMD EPYC)."]}